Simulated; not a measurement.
{"material": "HfO2 with uncompensated vacancies on 3.12% of the O sites, as a (001) film at -2% biaxial strain", "wanted": "its permittivity, stiffness and piezoelectric constants", "series": ["HfO2 with n uncompensated anion vacancies, in a cell of 32 formula units, as a (001) film at -2% strain: the number n changes", "Fluorite oxides with 2 uncompensated anion vacancies, in a cell of 32 formula units, as a (001) film at -2% strain: the host changes", "HfO2 with 2 uncompensated anion vacancies, in a cell of 32 formula units, as a (001) film: the strain changes"], "method": "Plane-wave PAW DFT in our DFT code, at 0 K, in a neutral periodic cell of 32 formula units, Hf32O62, with a smooth cutoff centred at 570 eV (510 in HSE06). Structures were searched with the learned potential PET-MAD, and relaxed on the forces of r²SCAN+rVV10. Vacancies and guest anions are on the lowest sites that a search of each stress-free phase found. The search for the tetragonal phase leans against forms in which Hf and Zr lose their eighth bond, so such a form can lie lower. The film is a bulk cell with no surfaces, whose plane is held at this strain from the same composition's stress-free polar phase (positive is tensile). It can stretch and shear out of that plane. The other phases are clamped to that plane, each in the lowest of the orientations that fit it best. One that wasn't found may last in an orientation that fits less well. Values in r²SCAN, PBEsol and LDA are each relaxed again in that functional, on its own lattice. Gaps are between the last filled and the first empty level on four k-points that include Γ, after a search for lower electronic states, and HSE06's are on the r²SCAN+rVV10 structures. Optical permittivities and Born charges are by perturbation theory, on k-points that our DFT code refines. The ions' harmonic response, the stiffness and the Berry phases are by finite differences on the k-point (¼, ¼, ¼).", "definitions": "Permittivities are relative and at fixed strain, stiffnesses are at fixed field, and piezoelectric constants are the proper ones. All are those of one domain, with no part from moving walls, hopping defects or a change of phase. Axes 1, 2 and 3 are x, y and z, which lie along or near each cell's a, b and c. In the polar phase a is the long axis, and c points along the polarisation as counted from the fluorite structure. The tetragonal phase has a cell like the fluorite's, and its fourfold axis is that of its largest shift, which is usually a. d33f is along the normal of the film, with the plane across it clamped. A mean is a third of the trace. Stiffnesses are the slopes of the stress in the strained state, and C13 is that of σ3. The effective polar frequency is that at which one vibration with all the Born charges' strength would give the ions' part of the permittivity. The shifts are means along axis 3, for a field or a strain along it, and linearity is tested only there. Coordinations are Hoppe's effective ones.", "known_errors": ["Mean errors of r²SCAN+rVV10 against measurements at room temperature, with marks that were set beforehand: monoclinic and polar fluorites' static permittivity, 17% on 4 values (mark 25%); bulk yttria-stabilised zirconia's static permittivity, 21% on 4 values (mark 20%) and 44% on 1 change with doping, which misses; doped tetragonal and cubic films' static permittivity, 41% on 6 values (mark 25%), which misses; yttria-stabilised zirconia's optical permittivity, 9% on 1 value (mark 10%).", "For HfO2 and its alloys alone, the sizes were off by these amounts: static permittivity −31 to +145% (8 values).", "For ZrO2 and its alloys alone, the sizes were off by these amounts: static permittivity −11 to +27% (6 values); optical permittivity +9% (1 value).", "Laboratories differ by up to about half on these permittivities. Stiffnesses, piezoelectric constants, strained films and uncompensated vacancies weren't checked against measurements.", "Against denser k-meshes, in one or two doped cells, the semilocal permittivities, stiffnesses and e33 moved by 0.2% at most, and the shears' e by under 2%, but the one k-point splits tetragonal HfO2's two equal principal values by up to 6%.", "In 16 polar cells VASP, along our DFT code's patterns of shifts, differed on average by 2.9% in the ions' part of ε33, 3.7% in e33 and 0.6% in C33.", "In 3 doped hafnias, the standard deviation between two or three quasi-random arrangements was 0 to 2% in the monoclinic phase's mean static permittivity, 1 to 5% in the polar one's, 18 to 39% in the tetragonal one's and 7 to 43% in e33.", "In 5 doped zirconias, the standard deviation between two or three quasi-random arrangements was 0 to 1% in the monoclinic phase's mean static permittivity, 1 to 10% in the polar one's, 2 to 7% in the tetragonal one's and 3 to 32% in e33."], "doubts": ["Some of these results are doubtful; see the notes after them."], "phases": {"polar orthorhombic (Pca2₁)": {"mean_static_permittivity": {"r²SCAN+rVV10": 20.0, "r²SCAN": 20.4, "PBEsol": 21.2, "LDA": 20.3}, "static_permittivity_normal_to_the_film": {"r²SCAN+rVV10": 20.9, "r²SCAN": 21.3, "PBEsol": 21.7, "LDA": 20.7}, "static_permittivity_11_22_33": {"r²SCAN+rVV10": [17.9, 21.1, 20.9], "r²SCAN": [18.2, 21.7, 21.3], "PBEsol": [19.0, 22.8, 21.7], "LDA": [18.2, 22.0, 20.7]}, "mean_optical_permittivity": {"r²SCAN+rVV10": 5.08, "r²SCAN": 5.06, "PBEsol": 5.54, "LDA": 5.58}, "e33_C_per_m2": {"r²SCAN+rVV10": -1.12, "r²SCAN": -0.93, "PBEsol": -1.05, "LDA": -1.25}, "e31_C_per_m2": {"r²SCAN+rVV10": -0.88, "r²SCAN": -0.97, "PBEsol": -0.84, "LDA": -0.74}, "e32_C_per_m2": {"r²SCAN+rVV10": -1.49, "r²SCAN": -1.43, "PBEsol": -1.43, "LDA": -1.44}, "e15_C_per_m2": {"r²SCAN+rVV10": -0.02, "r²SCAN": -0.05, "PBEsol": -0.01, "LDA": 0.03}, "e24_C_per_m2": {"r²SCAN+rVV10": 0.79, "r²SCAN": 0.79, "PBEsol": 0.85, "LDA": 0.87}, "d33f_pm_per_V": {"r²SCAN+rVV10": -2.71, "r²SCAN": -2.24, "PBEsol": -2.68, "LDA": -3.09}, "C11_C22_C33_GPa": {"r²SCAN+rVV10": [467, 410, 412], "r²SCAN": [456, 412, 416], "PBEsol": [445, 390, 393], "LDA": [474, 406, 406]}, "C23_C13_C12_GPa": {"r²SCAN+rVV10": [147, 143, 203], "r²SCAN": [147, 137, 196], "PBEsol": [143, 140, 196], "LDA": [151, 154, 213]}, "C44_C55_C66_GPa": {"r²SCAN+rVV10": [102, 110, 159], "r²SCAN": [100, 105, 155], "PBEsol": [93, 102, 150], "LDA": [98, 110, 159]}, "gap_eV": {"r²SCAN+rVV10": 1.66, "r²SCAN": 1.64, "PBEsol": 1.35, "LDA": 1.33, "HSE06": 2.25}, "lattice_constants_A": {"r²SCAN+rVV10": [5.126, 4.915, 5.094], "r²SCAN": [5.14, 4.927, 5.109], "PBEsol": [5.123, 4.914, 5.094], "LDA": [5.079, 4.874, 5.051]}, "what_explains_them_in_r²SCAN+rVV10": {"volume_per_cation_site_A3": 32.08, "density_g_per_cm3": 10.844, "by_element": {"Hf": {"coordination": 6.6, "bond_A": 2.112, "bader_charge_e": 2.64, "mean_born_charge_e": 5.14, "shift_against_O_pm_per_MV_per_cm": 0.64, "shift_against_O_pm_per_percent_of_strain": -0.93}, "O": {"coordination": 3.4, "bond_A": 2.111, "bader_charge_e": -1.36, "mean_born_charge_e": -2.65}}, "mean_stress_in_the_plane_GPa": -10.3, "anions'_mean_polar_shift_A": 0.313, "vacancies'_and_guest_anions'_sites": [{"what": "anion vacancy", "bonded_sites": ["Hf", "Hf", "Hf", "Hf"], "nearest_vacancy_A": 2.6}, {"what": "anion vacancy", "bonded_sites": ["Hf", "Hf", "Hf", "Hf"], "nearest_vacancy_A": 2.6}], "effective_polar_frequency_per_cm": 333, "ions'_part_of_the_permittivity_33": {"linear": 16.0, "between fields of ±1 MV/cm": 15.9}, "with_the_ions_clamped": {"e33_C_per_m2": 0.67, "C33_GPa": 457}, "ions'_part_of_e33_C_per_m2": {"linear": -1.79, "between strains of ±0.5%": -1.79}}}, "tetragonal (P4₂/nmc)": {"orientation": "It has its fourfold axis along the film's normal.", "mean_static_permittivity": {"r²SCAN+rVV10": 71.6, "r²SCAN": 32.1, "PBEsol": 79.0, "LDA": 57.4}, "static_permittivity_normal_to_the_film": {"r²SCAN+rVV10": 17.1, "r²SCAN": 18.3, "PBEsol": 18.3, "LDA": 18.5}, "static_permittivity's_principal_values": {"r²SCAN+rVV10": [17.1, 80.9, 116.9], "r²SCAN": [18.2, 35.2, 42.7], "PBEsol": [18.3, 86.3, 132.4], "LDA": [18.5, 63.0, 90.9]}, "mean_optical_permittivity": {"r²SCAN+rVV10": 5.11, "r²SCAN": 5.01, "PBEsol": 5.59, "LDA": 5.68}, "gap_eV": {"r²SCAN+rVV10": 1.58, "r²SCAN": 1.65, "PBEsol": 1.24, "LDA": 1.14, "HSE06": 2.17}, "lattice_constants_A": {"r²SCAN+rVV10": [5.126, 4.915, 5.187], "r²SCAN": [5.14, 4.927, 5.242], "PBEsol": [5.123, 4.914, 5.178], "LDA": [5.079, 4.874, 5.113]}, "share_of_Hf_and_Zr_with_eight_bonds_of_those_that_vacancies_allow": {"r²SCAN+rVV10": 1.0, "r²SCAN": 0.38, "PBEsol": 1.0, "LDA": 1.0}, "what_explains_them_in_r²SCAN+rVV10": {"volume_per_cation_site_A3": 32.66, "density_g_per_cm3": 10.65, "by_element": {"Hf": {"coordination": 6.4, "bond_A": 2.132, "bader_charge_e": 2.66, "mean_born_charge_e": 5.19, "shift_against_O_pm_per_MV_per_cm": 0.47}, "O": {"coordination": 3.3, "bond_A": 2.131, "bader_charge_e": -1.37, "mean_born_charge_e": -2.68}}, "mean_stress_in_the_plane_GPa": -2.3, "anions'_mean_tetragonal_shift_along_a_b_c_A": [0.0, 0.0, 0.27], "vacancies'_and_guest_anions'_sites": [{"what": "anion vacancy", "bonded_sites": ["Hf", "Hf", "Hf", "Hf"], "nearest_vacancy_A": 2.6}, {"what": "anion vacancy", "bonded_sites": ["Hf", "Hf", "Hf", "Hf"], "nearest_vacancy_A": 2.6}], "effective_polar_frequency_per_cm": 156, "ions'_part_of_the_permittivity_33": {"linear": 12.2, "between fields of ±1 MV/cm": 12.2}}}, "monoclinic (P2₁/c)": {"orientation": "It has its long axis (when stress-free) along the film's normal and its twofold axis in the film's plane.", "mean_static_permittivity": {"r²SCAN+rVV10": 16.9, "r²SCAN": 17.1, "PBEsol": 17.8, "LDA": 17.2}, "static_permittivity_normal_to_the_film": {"r²SCAN+rVV10": 14.5, "r²SCAN": 14.7, "PBEsol": 15.1, "LDA": 14.5}, "static_permittivity's_principal_values": {"r²SCAN+rVV10": [14.1, 17.8, 18.6], "r²SCAN": [14.3, 18.1, 18.9], "PBEsol": [14.8, 18.8, 19.8], "LDA": [14.3, 18.1, 19.2]}, "mean_optical_permittivity": {"r²SCAN+rVV10": 5.04, "r²SCAN": 5.0, "PBEsol": 5.53, "LDA": 5.6}, "gap_eV": {"r²SCAN+rVV10": 1.37, "r²SCAN": 1.36, "PBEsol": 0.94, "LDA": 0.83, "HSE06": 1.96}, "lattice_constants_A": {"r²SCAN+rVV10": [5.126, 4.915, 5.319], "r²SCAN": [5.14, 4.927, 5.351], "PBEsol": [5.123, 4.914, 5.332], "LDA": [5.079, 4.874, 5.28]}, "what_explains_them_in_r²SCAN+rVV10": {"angles_deg": [98.1, 89.9, 90.0], "volume_per_cation_site_A3": 33.16, "density_g_per_cm3": 10.49, "by_element": {"Hf": {"coordination": 6.5, "bond_A": 2.106, "bader_charge_e": 2.63, "mean_born_charge_e": 5.06, "shift_against_O_pm_per_MV_per_cm": 0.38}, "O": {"coordination": 3.4, "bond_A": 2.106, "bader_charge_e": -1.36, "mean_born_charge_e": -2.61}}, "mean_stress_in_the_plane_GPa": -9.7, "vacancies'_and_guest_anions'_sites": [{"what": "anion vacancy", "bonded_sites": ["Hf", "Hf", "Hf", "Hf"], "nearest_vacancy_A": 4.2}, {"what": "anion vacancy", "bonded_sites": ["Hf", "Hf", "Hf"], "nearest_vacancy_A": 4.2}], "effective_polar_frequency_per_cm": 368, "ions'_part_of_the_permittivity_33": {"linear": 9.7, "between fields of ±1 MV/cm": 9.7}}}}, "changes": {"from": "HfO2 with uncompensated vacancies on 3.12% of the O sites, as a (001) film at 0% biaxial strain", "the polar phase's static permittivity normal to the film": {"r²SCAN+rVV10": -0.6, "r²SCAN": -0.8, "PBEsol": -0.7, "LDA": -0.4, "methods_agree_on_the_sign": "yes"}, "the polar phase's e33, in C/m²": {"r²SCAN+rVV10": 0.53, "r²SCAN": 0.56, "PBEsol": 0.54, "LDA": 0.51, "methods_agree_on_the_sign": "yes"}, "the polar phase's d33 with its plane clamped, in pm/V": {"r²SCAN+rVV10": 1.69, "r²SCAN": 1.67, "PBEsol": 1.76, "LDA": 1.74, "methods_agree_on_the_sign": "yes"}, "the monoclinic phase's static permittivity normal to the film, with its long axis (when stress-free) along the film's normal and its twofold axis in the film's plane": {"r²SCAN+rVV10": -0.2, "r²SCAN": -0.3, "PBEsol": -0.3, "LDA": -0.2, "methods_agree_on_the_sign": "too close to tell"}}, "r²SCAN+rVV10_structure_of_the_polar_phase": {"cell_A": [[10.251, 0.0, 0.0], [0.0, 9.829, 0.0], [0.003, 0.002, 10.188]], "fractional_positions": {"Hf": "0.9804 0.9904 0.9985; 0.9820 0.9897 0.5016; 0.0181 0.7585 0.7490; 0.0172 0.7604 0.2497; 0.9830 0.4904 0.0010; 0.9833 0.4898 0.4992; 0.0164 0.2585 0.7501; 0.0165 0.2589 0.2494; 0.7644 0.9876 0.7558; 0.7675 0.9907 0.2498; 0.7339 0.7625 0.9958; 0.7320 0.7606 0.5024; 0.7666 0.4919 0.7500; 0.7670 0.4917 0.2497; 0.7328 0.2606 0.0016; 0.7337 0.2589 0.4997; 0.4871 0.9889 0.9965; 0.4830 0.9902 0.5009; 0.5153 0.7613 0.7532; 0.5176 0.7598 0.2486; 0.4833 0.4905 0.0003; 0.4838 0.4909 0.4999; 0.5172 0.2598 0.7498; 0.5166 0.2597 0.2502; 0.2663 0.9898 0.7493; 0.2676 0.9902 0.2487; 0.2330 0.7599 0.0006; 0.2338 0.7599 0.4992; 0.2675 0.4892 0.7499; 0.2666 0.4902 0.2498; 0.2333 0.2588 0.0004; 0.2333 0.2597 0.4994", "O": "0.8783 0.8514 0.6316; 0.8701 0.8511 0.3758; 0.8805 0.8505 0.1195; 0.9338 0.5910 0.8205; 0.8143 0.5870 0.5658; 0.9369 0.5865 0.3153; 0.8133 0.5866 0.0645; 0.8699 0.3516 0.8742; 0.8800 0.3529 0.6258; 0.8701 0.3519 0.3748; 0.8803 0.3533 0.1253; 0.9354 0.0825 0.8148; 0.8133 0.0853 0.5636; 0.9369 0.0852 0.3161; 0.8159 0.0907 0.0711; 0.6278 0.8991 0.6305; 0.6201 0.8985 0.3751; 0.6318 0.8997 0.1193; 0.6901 0.6721 0.8117; 0.5639 0.6641 0.5649; 0.6868 0.6647 0.3159; 0.5645 0.6647 0.0633; 0.6213 0.3997 0.8745; 0.6306 0.3977 0.6256; 0.6202 0.3980 0.3750; 0.6298 0.3986 0.1253; 0.6835 0.1595 0.8220; 0.5637 0.1640 0.5658; 0.6863 0.1631 0.3155; 0.5634 0.1637 0.0661; 0.3696 0.8524 0.8748; 0.3792 0.8515 0.6245; 0.3705 0.8520 0.3741; 0.3816 0.8524 0.1238; 0.4380 0.5846 0.8155; 0.3133 0.5858 0.5651; 0.4369 0.5871 0.3147; 0.3144 0.5867 0.0657; 0.3708 0.3500 0.8749; 0.3804 0.3516 0.6248; 0.3699 0.3529 0.3750; 0.3799 0.3518 0.1251; 0.4398 0.0824 0.8117; 0.3134 0.0863 0.5660; 0.4360 0.0870 0.3168; 0.3149 0.0847 0.0626; 0.1150 0.8947 0.8750; 0.1300 0.8979 0.6248; 0.1202 0.8985 0.3750; 0.1301 0.8982 0.1246; 0.1877 0.6626 0.8157; 0.0634 0.6637 0.5652; 0.1863 0.6638 0.3155; 0.0652 0.6624 0.0673; 0.1197 0.3975 0.8745; 0.1299 0.3972 0.6252; 0.1199 0.3975 0.3748; 0.1304 0.3976 0.1252; 0.1863 0.1622 0.8157; 0.0636 0.1632 0.5656; 0.1869 0.1639 0.3142; 0.0633 0.1641 0.0642"}}, "notes_on_the_results": {"doubts": ["In r²SCAN the tetragonal cell has distorted with the cell's own period, and only 38% of the Hf and Zr that could have eight bonds keep them. That can halve its permittivity. The other methods are in a less distorted form.", "The methods disagree widely on the tetragonal phase's mean static permittivity: from 32.1 to 79.0."]}, "run_times": ["one phase's search with PET-MAD, and its r²SCAN+rVV10 relaxations in our DFT code, 3 runs (96 atoms): 83 to 106 s each on 4 vCPUs (AMD EPYC).", "r²SCAN+rVV10 single points in our DFT code with a vacancy on each distinct site, and relaxations with steps from PET-MAD, 6 runs (94 to 95 atoms): 320 to 2,842 s each on 4 vCPUs (AMD EPYC).", "one phase's r²SCAN+rVV10 relaxations in our DFT code as a clamped film, with starts and steps from PET-MAD, 3 runs (94 atoms): 979 to 1,854 s each on 8 vCPUs (Intel Xeon).", "r²SCAN+rVV10 relaxations and responses to fields and strains, for 3 phases, in our DFT code (94 atoms): 228 s on one H100.", "the phases relaxed again in r²SCAN, in our DFT code, with steps from PET-MAD (94 atoms): 791 s on 8 vCPUs (AMD EPYC).", "r²SCAN relaxations and responses to fields and strains, for 3 phases, in our DFT code (94 atoms): 127 s on one H100.", "the phases relaxed again in PBEsol, in our DFT code, with steps from PET-MAD (94 atoms): 317 s on 8 vCPUs (Intel Xeon).", "PBEsol relaxations and responses to fields and strains, for 3 phases, in our DFT code (94 atoms): 102 s on one H100.", "the phases relaxed again in LDA, in our DFT code, with steps from PET-MAD (94 atoms): 303 s on 8 vCPUs (Intel Xeon).", "LDA relaxations and responses to fields and strains, for 3 phases, in our DFT code (94 atoms): 92 s on one H100.", "HSE06 single points in our DFT code, with a search for lower electronic states (94 atoms): 84 s on one H100."]}